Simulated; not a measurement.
{"formula": "UCo4B4", "space_group": "P4_2/nmc", "property": "plasma frequency and Fermi velocity", "method": {"name": "r²SCAN", "program": "The DFT code and BoltzTraP2 26.3.1", "known_error": "In our tests on 28 metals, its plasma frequencies missed the measured ones by 13% in the median and were mostly too high, most of all in the magnets Fe and FeSn, at 1.7 and 2.6 times the measured."}, "notes": ["BoltzTraP2 interpolated the bands from 336 irreducible k-points. The sums over the Fermi surface are at 300 K, without spin–orbit coupling, averaged over magnetic domains. The plasma frequency is Drude's, unscreened. All electrons are taken to have one mean free path λ, which isn't calculated. Correlations that make electrons heavier are left out.", "In reality an actinide's 5f bands are much changed by spin–orbit coupling and by correlation, which are left out, so these figures are only a rough guide wherever those bands reach the Fermi level.", "These are the figures of the magnetic order that is given, and can change much with that order.", "The remaining notes are on the crystal's structure and ground state.", "r²SCAN puts the magnetic metals Cr, Fe and Co too low in energy beside many of their compounds, so one that has been made can seem unstable, most of all where that element is among its competing phases.", "A partly filled 5f shell has several states in r²SCAN, and a calculation can end in one that is up to 0.1 eV per atom above the lowest, with another gap and another ranking of the magnetic orders. In our tests, r²SCAN's volumes for metals with moments on uranium ran from 4% too small to 7% too large.", "DFT can miss strong correlation in the 5f bands of uranium, so the real states at the Fermi level may be quite different.", "r²SCAN can give a metal moments that are too large, or that the real one lacks, and can choose the wrong order."], "caution": "The crystal's structure or ground state is in some doubt; see the notes after the results.", "values": {"plasma_frequency_eV": 1.81, "rms_fermi_velocity_1e5_m_per_s": 1.76, "resistivity_times_mean_free_path_1e-16_ohm_m2": 31.3, "lowest_plasma_frequency_eV": 1.4, "highest_plasma_frequency_eV": 1.99, "resistivity_times_mean_free_path_along_best_axis_1e-16_ohm_m2": 27.3, "resistivity_times_mean_free_path_along_worst_axis_1e-16_ohm_m2": 44.1, "spin_polarisation_of_current_percent": -45}, "structure": {"origin_choice": 2, "cell": {"a": 5.021, "c": 6.966}, "sites": [["U", "2a", 0.75, 0.25, 0.75], ["Co", "8g", 0.25, 0.5037, 0.6157], ["B", "8g", 0.25, 0.0769, 0.9099]], "relaxed_in": "r²SCAN", "starting_structure": "a measured one from the Crystallography Open Database"}, "ground_state": {"method": "r²SCAN", "program": "dft", "energy_above_hull_meV_per_atom": 18, "magnetic_order": "ferrimagnetic", "kind_of_order_is_decided_in_this_method": false}, "notes_on_the_results": {"notes": ["The plasma frequency is 1.99 eV in the ab plane and 1.40 along c, with a root mean square of 1.81.", "The resistivity times λ is 27.3 × 10⁻¹⁶ Ω m² in the ab plane and 44.1 along c, with a harmonic mean of 31.3.", "The mean plasma frequency is 0.95 eV for the majority spin and 1.55 eV for the minority spin, which add in squares. In these sums the two spins have 0.26 and 0.14 states per eV and atom, with root-mean-square velocities of 1.14 and 2.55 × 10⁵ m/s. With one relaxation time, the current's spin polarisation is 45%, in favour of the minority spin.", "The remaining notes are on the crystal's structure and ground state.", "The ground state's moments on uranium are the spins alone, without the orbital moments that spin–orbit coupling brings. The real moments on uranium, and their order, may be quite different, and in many such metals they vanish.", "The magnetic order is undecided, since the lowest states are too close to rank with confidence.", "In its magnetic order, a distortion strains the crystal by up to 0.7% and shifts atoms by up to 0.10 Å, which is averaged out in the structure that is given.", "Spin–orbit coupling takes the ground state's density of states at the Fermi level from 0.41 to 0.52 per eV per atom."]}, "run_times": {"this_property": ["r²SCAN single point with band energies, 3 runs (18 atoms, 500 k-points, spin-polarised): from 6.5 min (bands at 124 k-points) to 6.9 min (bands at 320 k-points) on 16 vCPUs (AMD EPYC), summing to 20 min.", "BoltzTraP2, band interpolation and Boltzmann transport, 2 runs (18 atoms, 18 bands): 5 s (124 irreducible k-points) and 7 s (336 irreducible k-points) on 4 vCPUs (Intel Xeon).", "Together these used 5.4 vCPU-hours."]}}